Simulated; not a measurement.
{"formula": "Er3Co2Ge4", "space_group": "C2/m", "property": "plasma frequency and Fermi velocity", "method": {"name": "r²SCAN", "program": "Our DFT code and BoltzTraP2 26.3.1", "known_error": "In our tests on 28 metals, its plasma frequencies missed the measured ones by 13% in the median and were mostly too high, most of all in the magnets Fe and FeSn, at 1.7 and 2.6 times the measured."}, "notes": ["BoltzTraP2 interpolated the bands from 2578 irreducible k-points. The sums over the Fermi surface are at 300 K, without spin–orbit coupling, averaged over magnetic domains. The plasma frequency is Drude's, unscreened. All electrons are taken to have one mean free path λ, which isn't calculated. Correlations that make electrons heavier are left out.", "These are the figures of the magnetic order that is given, and can change much with that order.", "The remaining notes are on the crystal's structure and ground state.", "Er is calculated as trivalent, with its 4f electrons held in the core, so their moment and levels are left out. Its PAW file is pslibrary's, regenerated with an added f projector that was set by agreement with VASP.", "r²SCAN puts the magnetic metals Cr, Fe and Co too low in energy beside many of their compounds, so one that has been made can seem unstable, most of all where that element is among its competing phases.", "r²SCAN can give a metal moments that are too large, or that the real one lacks, and can choose the wrong order."], "structure": {"cell": {"a": 10.48, "b": 4.131, "c": 7.957, "beta": 107.99}, "sites": [["Er", "2a", 0, 0, 0], ["Er", "4i", 0.3738, 0, 0.3088], ["Co", "4i", 0.3117, 0, 0.633], ["Ge", "4i", 0.0947, 0, 0.4], ["Ge", "4i", 0.291, 0, 0.9214]], "relaxed_in": "r²SCAN", "starting_structure": "a calculated one from the Materials Project"}, "values": {"plasma_frequency_eV": 2.23, "rms_fermi_velocity_1e5_m_per_s": 2.76, "resistivity_times_mean_free_path_1e-16_ohm_m2": 30.1, "lowest_plasma_frequency_eV": 1.74, "highest_plasma_frequency_eV": 2.58, "resistivity_times_mean_free_path_along_best_axis_1e-16_ohm_m2": 23.9, "resistivity_times_mean_free_path_along_worst_axis_1e-16_ohm_m2": 45.2}, "ground_state": {"method": "r²SCAN", "program": "our DFT code", "energy_above_hull_meV_per_atom": 5, "magnetic_order_without_4f_moments": "antiferromagnetic"}, "notes_on_the_results": {"notes": ["The plasma frequency is 2.58 eV at 18° from a, 2.29 along b and 1.74 at 18° from the normal to the ab plane, with a root mean square of 2.23. On their own k-mesh, these sums have 0.45 states per eV and atom at the Fermi level.", "The resistivity times λ is 23.9 × 10⁻¹⁶ Ω m² at 16° from a, 28.0 along b and 45.2 at 16° from the normal to the ab plane, with a harmonic mean of 30.1."]}, "run_times": {"this_property": ["Our DFT code, r²SCAN single point with band energies, 12 runs (18 atoms, 288 k-points, spin-polarised): from 77 s (bands at 122 k-points) to 2.7 min (bands at 516 k-points) on 16 vCPUs (AMD EPYC), summing to 24 min.", "BoltzTraP2, band interpolation and Boltzmann transport, 4 runs (18 atoms, 16 bands): from 4 s (338 irreducible k-points) to 28 s (2,578 irreducible k-points) on 4 vCPUs (AMD EPYC), summing to 43 s.", "Together these used 6.3 vCPU-hours."]}}